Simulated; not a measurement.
{"formula": "Mg3AgZn8", "space_group": "R3m", "property": "relaxed structure and formation energy", "method": {"name": "r²SCAN", "program": "dft", "known_error": "On alloys and other crystals with few anions or none in our tests, it missed measured formation enthalpies by 0.05 eV per atom and volumes by 1.5% on average. Its competing phases and elements may have used any of our builds. Put on one zero, their energies agreed within 0.13 meV per atom in nine of ten, but about one magnetic run in fifty ended in another state."}, "notes": ["A learned potential took the relaxation's first steps, and DFT finished it. No distortion of lower symmetry was looked for, except any that an order of spins or orbitals brings, so the crystal may be unstable against one.", "The hull is built from a list of measured and predicted phases of these elements, in the same method. Most of those were relaxed by a learned potential and then loosely by DFT, which in a few left the potential's cell as it was.", "In our tests the cohesive energies of 22 transition metals missed by 0.4 eV per atom on average, and a compound carries its elements' errors in proportion.", "The states at the Fermi level are averaged over about 0.1 eV.", "A label such as Mg1 counts that element's sites, in the structure's order.", "The formation energy is relative to hcp Mg, fcc Ag and hcp Zn."], "values": {"formation_energy_eV_per_atom": -0.135, "energy_above_hull_meV_per_atom": 2, "cohesive_energy_eV_per_atom": 1.78, "band_gap_eV": 0.0, "states_at_fermi_level_per_eV_per_atom": 0.22, "unenhanced_sommerfeld_coefficient_mJ_per_K2_per_mol_of_atoms": 0.53, "density_g_per_cm3": 6.2, "volume_Å3_per_atom": 15.72, "magnetic_order": "none", "dimensions_of_bonding": 3, "is_polar": true, "nearest_neighbours_Å": {"Zn–Zn": 2.55, "Mg–Zn": 2.95, "Ag–Zn": 2.98}, "neighbours": {"Mg1": "12 Zn (3 at 2.95, 3 at 2.99 and 6 at 3.01 Å), 3 Ag at 3.11 Å and 1 Mg at 3.16 Å", "Mg2": "12 Zn (6 at 2.99, 3 at 3.00 and 3 at 3.02 Å) and 4 Mg (3 at 3.15 and 1 at 3.16 Å)", "Mg3": "12 Zn (6 at 2.97, 3 at 3.01 and 3 at 3.05 Å), 1 Ag at 3.09 Å and 3 Mg at 3.15 Å", "Ag": "12 Zn (3 at 2.98, 3 at 2.99 and 6 at 3.00 Å) and 4 Mg (1 at 3.09 and 3 at 3.11 Å)", "Zn1": "6 Zn at 2.55 Å, 3 Mg at 2.99 Å and 3 Ag at 2.99 Å [icosahedron]", "Zn2": "6 Zn at 2.56 Å and 6 Mg (3 at 3.00 and 3 at 3.01 Å) [icosahedron]", "Zn3": "6 Zn (3 at 2.55 and 3 at 2.56 Å), 1 Ag at 2.98 Å and 5 Mg (2 at 2.99, 2 at 3.01 and 1 at 3.05 Å) [icosahedron]", "Zn4": "6 Zn (5 at 2.55 and 1 at 2.56 Å), 4 Mg (1 at 2.95, 2 at 2.97 and 1 at 3.02 Å) and 2 Ag at 3.00 Å [icosahedron]"}, "lowest_mixture_of_other_formulas": [{"formula": "MgZn2", "space_group": "P6_3/mmc", "share_of_atoms": 0.5, "formation_energy_eV_per_atom": -0.165, "structure_is_from": "the Materials Project"}, {"formula": "MgAgZn4", "space_group": "F-43m", "share_of_atoms": 0.5, "formation_energy_eV_per_atom": -0.109, "structure_is_from": "Alexandria"}], "energy_above_that_mixture_meV_per_atom": 2}, "structure": {"cell": {"a": 5.109, "c": 25.036}, "sites": [["Mg", "3a", 0, 0, 0], ["Mg", "3a", 0, 0, 0.1261], ["Mg", "3a", 0, 0, 0.5038], ["Ag", "3a", 0, 0, 0.6271], ["Zn", "3a", 0, 0, 0.3141], ["Zn", "3a", 0, 0, 0.8142], ["Zn", "9b", 0.1667, 0.8333, 0.3972], ["Zn", "9b", 0.1667, 0.8333, 0.8978]], "relaxed_in": "r²SCAN", "before_relaxation": {"source": "a calculated one from the Alexandria database", "space_group": "R3m", "cell": {"a": 5.171, "c": 25.435}, "sites": [["Mg", "3a", 0, 0, 0], ["Mg", "3a", 0, 0, 0.1268], ["Mg", "3a", 0, 0, 0.5041], ["Ag", "3a", 0, 0, 0.6281], ["Zn", "3a", 0, 0, 0.3144], ["Zn", "3a", 0, 0, 0.8145], ["Zn", "9b", 0.1665, 0.8335, 0.3979], ["Zn", "9b", 0.1669, 0.8331, 0.8977]]}}, "notes_on_the_results": {"notes": ["Another structure of this formula, one from Alexandria in space group P3m1, lies 2 meV per atom below the crystal, which counts as a tie, and has nearly the same volume.", "No lower state came from starting with parallel spins."]}, "run_times": {"relaxation_and_ground_state": ["The learned potential PET-MAD, first guess at the structure, which DFT may not use (12 atoms): 44 s on 4 vCPUs (AMD EPYC).", "r²SCAN single point, 5 runs (12 atoms): from 9 s (196 k-points, light settings) to 26 s (500 k-points) on 4 vCPUs, summing to 94 s.", "r²SCAN relaxation, 2 runs (12 atoms): 11 s (242 k-points, 5 steps) and 12 s (500 k-points, 4 steps) on 16 vCPUs (AMD EPYC).", "r²SCAN single point with band energies (12 atoms, 256 k-points, bands at 150 k-points): 17 s on 16 vCPUs (AMD EPYC).", "Together these used 20 vCPU-minutes."]}}